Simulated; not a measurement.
{"formula": "TlMo2O2Cl7", "space_group": "P-1", "property": "orbital make-up of the electronic states", "method": {"name": "r²SCAN+U+rVV10 (U = 2.7 eV on Mo), with Löwdin's projections of the states", "program": "our DFT code", "known_error": "In our tests on eleven compounds of Cr to Ni, VASP's U, which acts on other orbitals than our DFT code's, gave the d states 1 to 9 points more of the valence edge, in one made the lowest empty state another band's, and moved the d states' centre up by up to 0.4 eV and the anion's p down by up to 0.6 in the five where those were compared, while another choice of orbitals often changes a share by 10 to 60% of itself."}, "notes": ["Our DFT code projects the states on free atoms' orbitals, made orthogonal by Löwdin's method, and our own script averages over energy, so counts and shares are approximate.", "A shell's centre is the mean energy of the middle 80% of its filled states, over all its element's atoms, and its marks are the means around their 10% and 90% points. Its count includes its share of the bonds, so a formally empty shell has one too.", "What a shell has below the lowest energy that is counted, as in the 2s bands of N, O and F, is left out, so its count can be short.", "Energies are from the valence-band top, and states are counted down to −12 eV, or −17 for Tl 6s. A shell may have gaps between its marks, so its centre is a mean and needn't be a level. Weight in a distant band can pull a mark far out, and the centre too.", "The U lowers the filled states of the shell that it acts on and raises the empty ones, so these figures depend on its size.", "The shares of the highest filled and the lowest empty state are means over any states that are degenerate with them. Those within 0.3 eV can differ, since a flatter band nearby can outweigh that state.", "The rest of the states lies in shells that aren't named, such as most elements' outer s, or in no orbital, as between the atoms. Most metals' empty p shells aren't projected on, so their neighbours' counts and shares take in part of that weight.", "These states are calculated without spin–orbit coupling, which would split Tl 6p.", "The remaining notes are on the crystal's structure and ground state.", "r²SCAN+U+rVV10 can choose the wrong magnetic order, or give one to a crystal that really has none.", "A U can give moments to a compound with one d electron that really has none, as it does the metal SrVO₃, and VO₂, whose ions really pair."], "caution": "The crystal's structure or ground state is in some doubt; see the notes after the results.", "values": {"filled_shells": {"Tl 6s": {"electrons_per_atom": 2.0, "centre_eV": -2.91, "lower_mark_eV": -4.8, "upper_mark_eV": -0.6}, "Tl 6p": {"electrons_per_atom": 0.5, "centre_eV": -2.46, "lower_mark_eV": -4.4, "upper_mark_eV": -1.0}, "Mo 4d": {"electrons_per_atom": 3.8, "centre_eV": -4.03, "lower_mark_eV": -5.0, "upper_mark_eV": -1.2}, "O 2p": {"electrons_per_atom": 4.3, "centre_eV": -4.04, "lower_mark_eV": -4.9, "upper_mark_eV": -2.1}, "Cl 3p": {"electrons_per_atom": 5.4, "centre_eV": -2.22, "lower_mark_eV": -4.3, "upper_mark_eV": -0.8}}, "shares_within_0.3_eV_of_the_valence_band_top_percent": {"Cl 3p": 62, "Mo 4d": 29, "Tl 6s": 5, "Tl 6p": 1, "O 2p": 1, "the rest": 1}, "shares_within_0.3_eV_of_the_conduction_band_bottom_percent": {"Mo 4d": 60, "O 2p": 25, "Cl 3p": 10, "Tl 6p": 1, "the rest": 4}, "shares_of_the_highest_filled_state_percent": {"Cl 3p": 61, "Mo 4d": 26, "Tl 6s": 11, "Tl 6p": 1, "the rest": 1}, "shares_of_the_lowest_empty_state_percent": {"Mo 4d": 59, "O 2p": 28, "Cl 3p": 9, "Tl 6p": 1, "the rest": 4}}, "structure": {"cell": {"a": 6.85, "b": 9.116, "c": 9.927, "alpha": 105.28, "beta": 90.28, "gamma": 107.77}, "sites": [["Tl", "2i", 0.2298, 0.2592, 0.4366], ["Mo", "2i", 0.218, 0.6414, 0.2885], ["Mo", "2i", 0.3609, 0.1288, 0.9066], ["O", "2i", 0.0057, 0.4886, 0.231], ["O", "2i", 0.243, 0.2651, 0.9404], ["Cl", "2i", 0.0785, 0.8564, 0.3438], ["Cl", "2i", 0.0908, 0.8898, 0.845], ["Cl", "2i", 0.2483, 0.6604, 0.5291], ["Cl", "2i", 0.2821, 0.6876, 0.054], ["Cl", "2i", 0.4104, 0.0982, 0.1349], ["Cl", "2i", 0.417, 0.092, 0.6635], ["Cl", "2i", 0.4724, 0.5106, 0.2618]], "relaxed_in": "r²SCAN+U+rVV10 (U = 2.7 eV on Mo)", "starting_structure": "a calculated one from the Materials Project"}, "ground_state": {"method": "r²SCAN+U+rVV10", "program": "our DFT code", "energy_above_hull_meV_per_atom": 30, "magnetic_order": "antiferromagnetic"}, "notes_on_the_results": {"notes": ["The remaining notes are on the crystal's structure and ground state.", "The electrons with a U may settle in several states, and this is the lowest that a search found in this cell.", "The gap in r²SCAN+U+rVV10 may be too narrow, but a U on Mo or W can also open a gap in a crystal that is really a metal."]}, "run_times": {"this_property": ["Our DFT code, r²SCAN+U+rVV10 single point with density of states (24 atoms, 36 k-points, 378-point k-mesh for the density of states, spin-polarised): 7.0 min on 16 vCPUs (AMD EPYC)."]}}